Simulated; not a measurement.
{"formula": "Y4HfN5", "space_group": "I4", "property": "orbital make-up of the electronic states", "method": {"name": "r²SCAN, with Löwdin's projections of the states", "program": "our DFT code", "known_error": "In our tests on 61 crystals, our DFT code and VASP agreed within 0.05 eV on a centre and 1 point on a share nine times in ten, but another choice of orbitals often changes a share by 10 to 60% of itself, and typically moves a centre by 0.1 eV, or by 0.3 for an early metal's d and 0.7 for a metal's p."}, "notes": ["Our DFT code projects the states on free atoms' orbitals, made orthogonal by Löwdin's method, and our own script averages over energy, so counts and shares are approximate.", "A shell's centre is the mean energy of the middle 80% of its filled states, over all its element's atoms, and its marks are the means around their 10% and 90% points. Its count includes its share of the bonds, so a formally empty shell has one too.", "What a shell has below the lowest energy that is counted, as in the 2s bands of N, O and F, is left out, so its count can be short.", "Energies are from the Fermi level, and states are counted down to −12 eV. A shell may have gaps between its marks, so its centre is a mean and needn't be a level. Weight in a distant band can pull a mark far out, and the centre too.", "Densities of states are of both spins, and are converged to about 5%, except beside narrow peaks and in dips. Those at the Fermi level are averaged over about 0.1 eV, so beside a steep edge they take in its tail.", "The rest of the states lies in shells that aren't named, such as most elements' outer s, or in no orbital, as between the atoms. Most metals' empty p shells aren't projected on, so their neighbours' counts and shares take in part of that weight.", "The d shell of Y is wide enough to take in part of the neighbours' states, so its weight in the filled states and at the Fermi level can be too high.", "These states are calculated without spin–orbit coupling, which would split Hf 5d."], "structure": {"cell": {"a": 7.597, "c": 4.814}, "sites": [["Y", "8c", 0.1005, 0.2993, 0], ["Hf", "2a", 0, 0, 0.5067], ["N", "2a", 0, 0, -0.0091], ["N", "8c", 0.0942, 0.2839, 0.5002]], "relaxed_in": "r²SCAN", "starting_structure": "a calculated one from the Alexandria database"}, "values": {"filled_shells": {"Y 4d": {"electrons_per_atom": 1.5, "centre_eV": -3.78, "lower_mark_eV": -5.4, "upper_mark_eV": -1.5}, "Hf 5d": {"electrons_per_atom": 2.1, "centre_eV": -4.15, "lower_mark_eV": -5.3, "upper_mark_eV": -2.3}, "N 2p": {"electrons_per_atom": 4.2, "centre_eV": -3.81, "lower_mark_eV": -5.2, "upper_mark_eV": -2.7}}, "states_at_the_fermi_level_per_eV_per_atom": 0.14, "mean_states_per_eV_per_atom_in_ranges_from_the_fermi_level": {"−1.5 to 0 eV": 0.067, "−0.3 to 0 eV": 0.12, "0 to 0.3 eV": 0.15, "0 to 1.5 eV": 0.22}, "shares_at_the_fermi_level_percent": {"Y 4d": 64, "N 2p": 17, "Hf 5d": 16, "the rest": 2}, "states_at_the_fermi_level_per_eV_per_atom_of_its_element": {"Y 4d": 0.22, "Hf 5d": 0.23, "N 2p": 0.047}}, "ground_state": {"method": "r²SCAN", "program": "our DFT code", "energy_above_hull_meV_per_atom": 12, "magnetic_order": "none"}, "notes_on_the_results": {"notes": ["Within 1.5 eV of the Fermi level the density of states, per eV and atom and averaged over about 0.1 eV, is highest (0.32) at the upper end of that range. Unaveraged, it is under 0.002, as in a gap or a very light band, from about −1.88 to −1.28 eV."]}, "run_times": {"this_property": ["Our DFT code, r²SCAN single point with density of states (10 atoms, 9×9×9 k-mesh, 16×16×16 k-mesh for the density of states): 49 s on 16 vCPUs (AMD EPYC)."]}}